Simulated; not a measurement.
{"formula": "Na3Ca2RhO6", "space_group": "C2/m", "property": "Bader charges", "method": {"name": "r²SCAN, with Bader's analysis of the density", "program": "our DFT code", "known_error": "In our tests on over 100 crystals, our DFT code's and VASP's mean charges of an element differed by 0.01 e in the median, and by about 0.3 e at most, in perchlorates, where our DFT code's match a calculation with all the electrons."}, "notes": ["Sites are numbered by element in the order of the structure's list, and are given only where an element's atoms differ by 0.05 e or more.", "A Bader charge is not an oxidation state: in a salt it's usually smaller, and in an alloy it also counts how the atoms share the space.", "Our own script averages the atoms' charges, and gives any maximum of the density on a bond between two like atoms of a non-metal or metalloid to those atoms.", "The remaining notes are on the crystal's structure and ground state.", "r²SCAN can choose the wrong magnetic order, or give one to a crystal that really has none."], "caution": "The crystal's structure or ground state is in some doubt; see the notes after the results.", "values": {"mean_charges_e": {"Na": 0.86, "Ca": 1.53, "Rh": 1.75, "O": -1.23}, "charges_of_unlike_sites_e": {"O1": -1.18, "O2": -1.26}, "mean_basin_volumes_Å3": {"Na": 8.2, "Ca": 11.4, "Rh": 10.7, "O": 15.3}}, "structure": {"cell": {"a": 5.652, "b": 9.797, "c": 5.721, "beta": 109.16}, "sites": [["Na", "2a", 0, 0, 0], ["Na", "4g", 0, 0.337, 0], ["Ca", "4h", 0, 0.1694, 0.5], ["Rh", "2d", 0, 0.5, 0.5], ["O", "4i", 0.2849, 0, 0.7027], ["O", "8j", 0.2214, 0.3525, 0.7185]], "relaxed_in": "r²SCAN", "starting_structure": "a calculated one from the Alexandria database"}, "ground_state": {"method": "r²SCAN", "program": "our DFT code", "energy_above_hull_meV_per_atom": 16, "magnetic_order": "antiferromagnetic"}, "notes_on_the_results": {"notes": ["The remaining notes are on the crystal's structure and ground state.", "Without a U, the gap in r²SCAN of a compound with moments on an open d shell can be several times too narrow.", "The ground state leaves out spin–orbit coupling, which is strong on Rh, and can change or remove the moments, and with them the order and any gap."]}, "run_times": {"this_property": ["Our DFT code, r²SCAN single point with Bader charges (24 atoms, 147 k-points, spin-polarised): 27 s on 16 vCPUs (AMD EPYC)."]}}